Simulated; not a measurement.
{"step": "SiN(C(CH3)(NCH(CH3)2))(CH(CH3)2)* → iPr-amd* + Si*", "abbreviations": {"iPr-amd": "N,N'-diisopropylacetamidinate, C8H17N2"}, "face": "Cu(111)", "about": "Part of a network of reactions for the thermal atomic layer deposition of Cu on itself. The slab was cut from the crystal at rev-vdW-DF2's lattice (a = 3.608 Å), and is 6.2 Å thick, with its lowest 50% of atoms held. In rev-vdW-DF2's tests of this slab with Cl, CO and an adatom, a finer k-mesh than the energies' moved an energy of adsorption by up to 0.02 eV (1.4%), a wider cell (where the site was the same) by 0.03 eV (2.2%), and more held layers by 0.04 eV (3.0%), where the percentages are of those energies' mean size.", "method": "Plane-wave PAW DFT in our DFT code. rev-vdW-DF2 made the structures and vibrations, from starts that learned potentials proposed, and r²SCAN+rVV10, optB88-vdW and RPBE are single points on those structures. optB88-vdW is close kin to rev-vdW-DF2, so their agreement shows little, and RPBE has no dispersion, so it binds large fragments too weakly. A star marks what is adsorbed. Each fragment is alone in its cell on a clean face, where a film that grows is crowded and rough. Energies are electronic, with no zero-point energy unless they say so. The slab is Cu100, with its lowest 50 atoms held, in a cell of 1.41 nm² by 25 Å, with a dipole correction. Its k-mesh is 2×2 shifted for structures and 3×3 shifted for energies, which are extrapolated from a Gaussian smearing of 0.2 eV. Each energy had a search for lower electronic states. rev-vdW-DF2's also tested for a magnet, and the other methods have spin only where it found one. Wavenumbers are with the slab held still, so by the reduced mass the stretch of a bond to one of its atoms is too low, by up to about half where that atom is much the lighter. Reactants and products are each at their lowest found, and apart, from runs that aren't among those timed here. Atoms count as bonded within 1.22 times the sum of their covalent radii plus 0.1 Å, and hollows of different stacking aren't told apart.", "search": "The learned potential PET-MAD began 18 scans and 40 guesses with the bonds half made, and refined the lowest, which it also tried at 24 other places. Another learned potential climbed from 32 copies of the lowest tops. DFT tried 3 of the lowest paths, and a lower one may exist. Moves between sites and conformers are taken to be faster than the step. One calculator jumped between all these structures, which is the likely cause of any warning on its trajectory's energy.", "known_errors": ["Against 15 barriers of small molecules on Ru, Rh, Ir and NiAl, derived from measurements (three are those of functionals that match molecular beams, one of them RPBE), the mean absolute error was 0.41 eV (46% of the mean size) in rev-vdW-DF2, 0.50 (55%) in r²SCAN+rVV10, 0.35 (39%) in optB88-vdW and 0.16 (18%) in RPBE. On average rev-vdW-DF2 put the 7 from the gas 0.56 eV (77%) too low, the 5 splittings on the surface 0.29 eV (31%) too low and the 3 recombinations 0.28 eV (22%) too high. In rev-vdW-DF2, 29 differences between them of over 0.2 eV (0.87 on average) were 58% off, and 86% had the right sign. So rev-vdW-DF2 missed our pass mark (0.2 eV and 25%, with differences under 50% off and 85% right in sign). RPBE met it. Trends between faces are barely tested. No measured case had a halogen, a precursor or a large ligand, or was on Mo or a silicide.", "A random 162 steps were searched again on PET-MAD alone, about three times as hard and from another seed. In rev-vdW-DF2 its top was over 0.1 eV lower (about 14% of a typical barrier) in 24, and that much higher in 11. Only 10 of the lower ones were converged saddles that lead to the products, and those were at most 0.5 eV lower.", "As a test of the program alone, VASP made r²SCAN+rVV10 single points on the same structures for 1099 steps of smaller fragments without spin. Its barriers differed from our DFT code's by a mean 0.004 eV (0.6% of their mean size), and by at most 0.03."], "outcome": "The top is a saddle that was converged on DFT's forces, with a negative curvature along its mode. DFT relaxations from its two sides gave the structures before and after it. Those could stop at 0.05 eV/Å, so either may be a shelf and no true minimum.", "top_above_the_reactants_eV": {"rev-vdW-DF2": 0.85, "r²SCAN+rVV10": 0.87, "optB88-vdW": 0.83, "RPBE": 1.4, "range": "0.57 eV, 58% of their mean size (0.04 eV without RPBE)"}, "reaction_energy_eV": {"rev-vdW-DF2": 0.7, "r²SCAN+rVV10": 0.66, "optB88-vdW": 0.68, "RPBE": 1.08, "range": "0.42 eV, 54% of their mean size (0.04 eV without RPBE)", "signs": "agree"}, "rates": {"about": "By transition-state theory, at kT/h over the highest in free energy of the top and the two sides, with no tunnelling, diffusion or count of equivalent paths. Where two fragments meet, a constant is per site, and is to be multiplied by both coverages. The adsorbate's atoms vibrate harmonically on a rigid slab, with imaginary modes and those under 50 cm⁻¹ raised to that, which understates the entropy of what is loosely bound.", "°C": [200, 300, 400], "forward": {"rev-vdW-DF2_zero_point_change_to_the_top_eV": -0.07, "rev-vdW-DF2_prefactor_over_the_top_at_300_°C_per_s": "2.3e+12", "log10_rate_constant_per_s": {"rev-vdW-DF2": [4.0, 5.5, 6.5], "r²SCAN+rVV10": [3.8, 5.3, 6.4], "optB88-vdW": [4.2, 5.6, 6.7], "RPBE": [-1.8, 0.7, 2.4], "range": [6.0, 4.9, 4.3], "range_without_RPBE": [0.4, 0.3, 0.3]}}, "backward": {"rev-vdW-DF2_zero_point_change_to_the_top_eV": -0.01, "rev-vdW-DF2_prefactor_over_the_top_at_300_°C_per_s": "1.4e+12", "log10_rate_constant_per_s": {"rev-vdW-DF2": [10.6, 10.9, 11.1], "r²SCAN+rVV10": [10.0, 10.4, 10.6], "optB88-vdW": [10.6, 10.9, 11.1], "RPBE": [8.9, 9.5, 9.9], "range": [1.7, 1.4, 1.2], "range_without_RPBE": [0.6, 0.5, 0.5]}}}, "in_rev-vdW-DF2": {"apart": {"SiN(C(CH3)(NCH(CH3)2))(CH(CH3)2)*": "N to 1 Cu; Si to 4 Cu", "iPr-amd*": "N to 1 Cu (×2)", "Si*": "Si to 3 Cu"}, "along_the_path": {"before": {"eV_against_the_top_on_the_structures_mesh": -0.86, "parting_N17–Si18_Å": 1.77, "bonded": "N to 1 Cu; Si to 4 Cu"}, "top": {"eV_against_the_top_on_the_structures_mesh": 0.0, "parting_N17–Si18_Å": 2.79, "bonded": "N to 1 Cu (×2); Si to 3 Cu"}, "after": {"eV_against_the_top_on_the_structures_mesh": -0.02, "parting_N17–Si18_Å": 3.38, "bonded": "N to 1 Cu (×2); Si to 3 Cu"}}, "at_the_top": {"bonds_to_the_slab_Å": {"N6–Cu(s)": [1.99], "N17–Cu(s)": [2.04], "Si18–Cu(s)": [2.27, 2.29, 2.44]}, "own_bonds_Å": {"C1–C5": 1.52, "C5–N6": 1.32, "N6–C7": 1.48, "C7–C9": 1.53, "C7–C13": 1.53, "C5–N17": 1.36, "N17–C19": 1.49, "C19–C21": 1.53, "C19–C25": 1.52}, "bader_charge_e": -0.09, "bader_charges_e": {"C1": 0.02, "C5": 0.99, "N6": -1.1, "C7": 0.33, "C9": 0.02, "C13": 0.02, "N17": -1.06, "Si18": 0.35, "C19": 0.34, "C21": 0.01, "C25": 0.01}, "work_function_eV": {"clean": 5.04, "with_it": 4.02}, "d_band_centre_of_the_bonded_atoms_when_clean_eV": -2.45, "largest_move_of_a_slab_atom_Å": 0.37, "wavenumbers_cm-1": "61i 37 58 60 80 90 107 143 150 156 169 179 193 208 222 238 275 285 295 331 333 382 414 433 467 489 499 578 676 767 803 859 880 891 900 927 929 987 1004 1019 1082 1104 1114 1120 1153 1161 1252 1276 1291 1315 1327 1336 1346 1347 1352 1367 1395 1410 1415 1418 1421 1428 1428 1445 1447 1464 1486 2668 2803 2866 2928 2934 2953 2958 2962 2977 2991 2993 3007 3009 3013 3015 3018 3147", "structure_Å": "C1 0.00 0.00 4.44; H2 1.02 0.10 4.85; H3 -0.63 0.79 4.88; H4 -0.40 -0.95 4.77; C5 0.04 0.11 2.93; N6 -0.46 -0.85 2.16; C7 -1.05 -2.09 2.73; H8 -1.35 -2.65 1.81; C9 -0.04 -3.03 3.39; H10 0.27 -2.72 4.40; H11 0.86 -3.13 2.76; H12 -0.50 -4.03 3.48; C13 -2.37 -1.89 3.47; H14 -3.03 -1.22 2.89; H15 -2.26 -1.47 4.48; H16 -2.88 -2.86 3.57; N17 0.65 1.20 2.38; Si18 3.12 0.08 1.73; C19 0.81 2.37 3.28; H20 0.99 2.01 4.30; C21 -0.48 3.20 3.31; H22 -1.36 2.58 3.53; H23 -0.42 4.01 4.05; H24 -0.66 3.67 2.32; C25 2.00 3.25 2.97; H26 1.88 3.80 2.01; H27 2.94 2.69 2.92; H28 2.10 4.03 3.74; Cu(s) -0.45 -0.83 0.17; Cu(s) 0.88 1.38 0.36; Cu(s) 2.11 -0.94 -0.05; Cu(s) 4.67 -0.84 0.08; Cu(s) 3.44 1.45 -0.05"}}, "notes": ["Whatever has over nine atoms other than H is in a wider cell than the rest. Each energy is taken against its own cell's clean slab."], "run_times": ["a search for a fragment's poses with the learned potential PET-MAD (128 atoms): 1,133 s on 16 vCPUs (AMD EPYC).", "a search for a step's saddles with the learned potential PET-MAD (128 atoms): 1,605 s on 16 vCPUs (AMD EPYC).", "rev-vdW-DF2 search for a saddle and its ends in our DFT code, with the learned potential PET-MAD choosing the steps (128 atoms): 1,548 s on 16 vCPUs (AMD EPYC).", "rev-vdW-DF2 relaxation of a slab in our DFT code (100 atoms): 52 s on 16 vCPUs (AMD EPYC).", "rev-vdW-DF2 single point on a slab in our DFT code, with a search for lower electronic states, 3 runs (100 to 128 atoms): 39 to 2,277 s each on 16 vCPUs (AMD EPYC, Intel Xeon).", "r²SCAN+rVV10 single point on a slab in our DFT code, with a search for lower electronic states, 2 runs (100 to 128 atoms): 264 to 538 s each on 16 vCPUs (AMD EPYC, Intel Xeon).", "optB88-vdW single point on a slab in our DFT code, with a search for lower electronic states, 2 runs (100 to 128 atoms): 158 to 194 s each on 16 vCPUs (AMD EPYC, Intel Xeon).", "RPBE single point on a slab in our DFT code, with a search for lower electronic states, 2 runs (100 to 128 atoms): 118 to 227 s each on 16 vCPUs (Intel Xeon).", "searches for saddles and their ends with a learned potential, and not DFT (128 atoms): 24 s on one shared H100.", "rev-vdW-DF2 force constants of an adsorbate by finite differences in our DFT code, 5 runs (128 atoms): 1,023 to 5,007 s each on 16 vCPUs (AMD EPYC, Intel Xeon)."]}